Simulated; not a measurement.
{"formula": "FeRhAu", "space_group": "Cmcm", "property": "plasma frequency and Fermi velocity", "method": {"name": "r²SCAN", "program": "The DFT code and BoltzTraP2 26.3.1", "known_error": "In our tests on 28 metals, its plasma frequencies missed the measured ones by 13% in the median and were mostly too high, most of all in the magnets Fe and FeSn, at 1.7 and 2.6 times the measured."}, "notes": ["BoltzTraP2 interpolated the bands from 980 irreducible k-points. The sums over the Fermi surface are at 300 K, without spin–orbit coupling. The plasma frequency is Drude's, unscreened. All electrons are taken to have one mean free path λ, which isn't calculated. Correlations that make electrons heavier are left out.", "These are the figures of the magnetic order that is given, and can change much with that order.", "The remaining notes are on the crystal's structure and ground state.", "r²SCAN puts the magnetic metals Cr, Fe and Co too low in energy beside many of their compounds, so one that has been made can seem unstable, most of all where that element is among its competing phases.", "The magnetic orders were compared without spin–orbit coupling, which is strong on Rh, and can change which is lowest.", "r²SCAN can give a metal moments that are too large, or that the real one lacks, and can choose the wrong order."], "structure": {"cell": {"a": 3.99, "b": 11.004, "c": 4.034}, "sites": [["Fe", "4c", 0, 0.2489, 0.25], ["Rh", "4c", 0, 0.6063, 0.25], ["Au", "4c", 0, 0.9126, 0.25]], "relaxed_in": "r²SCAN", "starting_structure": "a calculated one from the Alexandria database"}, "values": {"plasma_frequency_eV": 4.93, "rms_fermi_velocity_1e5_m_per_s": 5.44, "resistivity_times_mean_free_path_1e-16_ohm_m2": 13.8, "lowest_plasma_frequency_eV": 4.64, "highest_plasma_frequency_eV": 5.24, "resistivity_times_mean_free_path_along_best_axis_1e-16_ohm_m2": 12.6, "resistivity_times_mean_free_path_along_worst_axis_1e-16_ohm_m2": 15.7, "spin_polarisation_of_current_percent": 64}, "ground_state": {"method": "r²SCAN", "program": "dft", "energy_above_hull_meV_per_atom": 107, "magnetic_order": "ferromagnetic"}, "notes_on_the_results": {"notes": ["The plasma frequency is 5.24 eV along a, 4.91 along c and 4.64 along b, with a root mean square of 4.93.", "The resistivity times λ is 12.6 × 10⁻¹⁶ Ω m² along c, 13.5 along a and 15.7 along b, with a harmonic mean of 13.8.", "The mean plasma frequency is 4.47 eV for the majority spin and 2.09 eV for the minority spin, which add in squares. In these sums the two spins have 0.15 and 0.32 states per eV and atom, with root-mean-square velocities of 8.71 and 2.79 × 10⁵ m/s. With one relaxation time, the current's spin polarisation is 64%, in favour of the majority spin."]}, "run_times": {"this_property": ["r²SCAN single point with band energies, 6 runs (6 atoms, 1,120 k-points, spin-polarised): from 16 s (bands at 156 k-points) to 39 s (bands at 320 k-points) on 16 vCPUs (Intel Xeon), summing to 2.3 min.", "BoltzTraP2, band interpolation and Boltzmann transport, 3 runs (6 atoms, 11 bands): from 16 s (375 irreducible k-points) to 20 s (980 irreducible k-points) on 4 vCPUs (AMD EPYC), summing to 54 s.", "Together these used 40 vCPU-minutes."]}}